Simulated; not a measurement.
{"what": "The passage of one Pb atom through graphene with a six-atom hole (one ring).", "series": ["Metals through graphene with a six-atom hole (one ring) (the metal changes)", "Pb through openings in graphene (the opening changes)", "Pb through sheets with a six-atom hole (one ring) (the sheet changes)"], "method": "Plane-wave PAW DFT in our DFT code, with a smooth cutoff about 390 eV, Gaussian smearing of 0.05 eV, a dipole correction and a search for lower electronic states at each minimum and top. Structures, and every value that names no other method, are from r²SCAN+rVV10 on a shifted 2×2 k-mesh, at its own lattice constant. The values of HSE06+rVV10, rev-vdW-DF2, RPBE are single points at those structures, and not their own minima or saddles. HSE06's rVV10 has our DFT code's own fitted damping. RPBE has no dispersion. Each value under energies includes the change that r²SCAN+rVV10 gave on a shifted 4×4 k-mesh. The periodic cell is neutral, with one guest, and the sheet free-standing, with no substrate, metal film or field. Energies are static, with no zero-point or thermal terms, and with collinear spin and no spin–orbit coupling.", "search": "The learned potential PET-MAD-S 1.6 proposed the structures: it dropped the atom on up to ten spots of each face (or of one, where they're alike) and put it at 16 random places in the sheet, all within 3.4 Å of the defect's middle, and relaxed 1 way through, of which 1 had its minima relaxed in DFT. The minima and tops given here were then relaxed in r²SCAN+rVV10, with every atom free and the cell fixed, the tops by a climbing elastic band. The atom was also dropped into the widest channel in r²SCAN+rVV10 itself. The path is the lowest over all those hops, which may be joined through copies by symmetry. Hops that looked far lower than the highest weren't climbed. No path was tried on which the atom stays behind in place of one of the sheet's, so a lower route may exist.", "lab_check": "The barriers are unchecked, as we found no measured one for a metal's passage through a known opening. Against related measurements, mostly on supported sheets or bulk crystals, r²SCAN+rVV10 missed two of our marks. Taking a top under the free atom's energy plus 0.3 eV as passable, it gave 4 of 5 reported outcomes (3 of them inferred with DFT's help), but not the only one that was blocked, Au at bilayer silica. For K on graphene it gave a binding 46% (0.46 eV) stronger, and a height just over 7% lower, than those on graphite, against marks of 25% and 7%. It met our marks on 6 bond lengths in graphene's holes (1.2% off on average; 4 are EXAFS fits of N-doped carbon powders) and on adatoms' sites and magnetism (5 of 6 right, but not Co's site).", "known_errors": "The search can miss a lower path or minimum. A second one, with other random starts and twice the effort, moved 5 of 58 random cases' barriers by over 0.1 eV: one down by 0.4 eV (53%), and four up by 8 to 14%. Another learned potential led DFT to a barrier over 0.1 eV lower in 2 of 27 (by 4 to 5%), and to such a deeper minimum in 1 of 28 (by 7% of its binding). Cells about twice as large moved 10 barriers by 0.05 eV on average (1.5% of their mean, but 45% of the smallest), and their binding energies by up to 7%, though the cases that depend most on the k-mesh weren't among them. In 4 cases VASP, on the same structures, differed by up to 0.02 eV in the barrier (at most 8%) and up to 0.13 eV in the binding energy (29% of that one).", "definitions": "A minimum counts if the guest has pulled none of the sheet's atoms from its place and lies within 4.2 Å of the defect's axis, or else only where no other was found. A landing is the lowest such one that an atom dropped from that side relaxed into, which can lie within the sheet, or at which the proposed paths stopped at over 0.5 Å from the middle on that side, if the way from there has the same top. A barrier is the path's top over that landing, so it leaves out the energy to get away again afterwards. The binding energy is the free atom's and the empty sheet's, less that of the deepest minimum that counts, which needn't lie on the path. A height is over the sheet's middle plane, as that lies about the atom. The solid metal is fcc Pb.", "empty_sheet": {"cell": "C66", "unstrained_lattice_constant_A": 2.455, "faces_are_alike": true, "widest_straight_channel_radius_to_the_nuclei_A": 2.92, "buckling_A": 0.0, "cell_moment_muB": {"r²SCAN+rVV10": 0.0, "HSE06+rVV10": 0.0, "rev-vdW-DF2": 0.0, "RPBE": 0.0}, "work_function_of_the_upper_face_eV": 4.36, "about": "This is the lowest form that was found from starts near the plain cut. One whose atoms have hopped to other sites could be lower.", "largest_move_as_the_opening_relaxed_A": 0.09}, "free_atom_moment_muB": {"r²SCAN+rVV10": 2.0, "HSE06+rVV10": 2.0, "rev-vdW-DF2": 2.0, "RPBE": 2.0}, "outcome": "A negative barrier means that those single points put the top's structure under the landing's, so that they show no barrier at that structure. In r²SCAN+rVV10 the cell's moment is 4 μB at the upper landing and 0 at the top, so the barrier assumes that the spin changes freely on the way. In r²SCAN+rVV10 the opening holds the atom 4.9 eV more tightly than the perfect sheet does, so getting away costs more than passing.", "energies": {"barrier_from_above_eV": {"r²SCAN+rVV10": 0.01, "HSE06+rVV10": -0.01, "rev-vdW-DF2": -0.01, "RPBE": 0.01}, "binding_energy_eV": {"r²SCAN+rVV10": 5.38, "HSE06+rVV10": 5.66, "rev-vdW-DF2": 5.82, "RPBE": 5.0}, "top_over_the_free_atom_eV": {"r²SCAN+rVV10": -5.37, "HSE06+rVV10": -5.67, "rev-vdW-DF2": -5.83, "RPBE": -4.98}, "deepest_minimum_over_the_solid_metal_eV": {"r²SCAN+rVV10": -2.28}, "top_over_the_solid_metal_eV": {"r²SCAN+rVV10": -2.27}, "deepest_minimum_over_an_adatom_on_the_perfect_sheet_eV": {"r²SCAN+rVV10": -4.91, "HSE06+rVV10": -5.21, "rev-vdW-DF2": -5.35, "RPBE": -5.02}, "top_over_an_adatom_on_the_perfect_sheet_eV": {"r²SCAN+rVV10": -4.9, "HSE06+rVV10": -5.21, "rev-vdW-DF2": -5.36, "RPBE": -5.01}}, "agreement": {"barrier_from_above": "The 4 functionals span 0.02 eV, and differ in sign.", "binding_energy": "The 4 functionals span 0.82 eV (15% of r²SCAN+rVV10's value), and agree on the sign.", "top_over_the_free_atom": "The 4 functionals span 0.85 eV (16% of r²SCAN+rVV10's value), and agree on the sign."}, "landing_from_above": {"height_A": 0.42, "nearest_neighbours_A": {"C": [2.34, 2.34]}, "guest_hirshfeld_moment_muB": 0.18, "guest_bader_charge_e": 0.93, "largest_move_of_a_sheet_atom_A": 0.09, "cell_moment_muB": {"r²SCAN+rVV10": 4.0, "HSE06+rVV10": 4.0, "rev-vdW-DF2": 4.0, "RPBE": 2.0}, "work_function_of_the_upper_face_eV": 4.34}, "top_of_the_path": {"height_A": 0.0, "nearest_neighbours_A": {"C": [2.35, 2.35]}, "guest_hirshfeld_moment_muB": 0.0, "guest_bader_charge_e": 0.98, "largest_move_of_a_sheet_atom_A": 0.07, "cell_moment_muB": {"r²SCAN+rVV10": 0.0, "HSE06+rVV10": 0.0, "rev-vdW-DF2": 0.0, "RPBE": 0.0}, "work_function_of_the_upper_face_eV": 4.32, "energy_of_bending_the_sheet_alone_eV": 0.16}, "path": {"about": "From above to below, in r²SCAN+rVV10, without the finer mesh. Energies count from the landing from above, and the images' include the smearing's entropy.", "steps": [{"minimum_eV": 0.0, "height_A": 0.42, "nearest_neighbours_A": {"C": [2.34, 2.34]}}, {"hop": "climbed", "top_eV": 0.01, "images_height_A": [0.42, 0.28, 0.0, -0.32, -0.42], "images_eV": [0.0, 0.01, 0.05, 0.01, 0.0], "images_cell_moment_muB": [4.0, 4.0, 4.0, 4.0, 4.0]}, {"minimum_eV": 0.0, "height_A": -0.42, "nearest_neighbours_A": {"C": [2.34, 2.34]}}], "crosses_this_far_from_the_axis_A": 0.6}, "structures": {"about": "Cartesian positions in Å, from r²SCAN+rVV10, of the guest and of 24 of the sheet's atoms about its way.", "cell": [[14.728, 0.0, 0.0], [-7.364, 12.755, 0.0], [0.0, 0.0, 14.0]], "empty": ["C -1.22 3.55 0.00", "C 0.00 2.92 0.00", "C 2.46 -2.83 0.00", "C 3.69 -3.55 0.00", "C 2.53 -1.46 0.00", "C 2.53 1.46 0.00", "C 3.68 0.71 0.00", "C 1.22 3.55 0.00", "C 2.46 2.83 0.00", "C 1.23 4.97 0.00", "C 3.68 -0.71 0.00", "C 4.92 -1.42 0.00", "C 4.92 1.42 0.00", "C 3.69 3.55 0.00", "C -3.68 0.71 0.00", "C -2.46 -2.83 0.00", "C -1.22 -3.55 0.00", "C -3.68 -0.71 0.00", "C -2.53 -1.46 0.00", "C -2.53 1.46 0.00", "C -2.46 2.83 0.00", "C 1.23 -4.97 0.00", "C 0.00 -2.92 0.00", "C 1.22 -3.55 0.00"], "landing_from_above": ["Pb 0.65 0.00 0.44", "C -1.21 3.54 0.00", "C 0.01 2.92 0.01", "C 2.47 -2.81 0.02", "C 3.69 -3.54 0.00", "C 2.47 -1.41 0.05", "C 2.47 1.42 0.05", "C 3.68 0.72 0.03", "C 1.23 3.54 0.02", "C 2.47 2.81 0.03", "C 1.23 4.96 0.02", "C 3.68 -0.72 0.02", "C 4.91 -1.42 0.00", "C 4.91 1.42 0.00", "C 3.69 3.54 0.01", "C -3.68 0.72 -0.02", "C -2.46 -2.83 -0.01", "C -1.21 -3.54 0.00", "C -3.68 -0.72 -0.01", "C -2.54 -1.47 -0.01", "C -2.54 1.47 -0.01", "C -2.46 2.83 -0.01", "C 1.23 -4.96 0.01", "C 0.01 -2.92 0.00", "C 1.23 -3.54 0.02"], "top_of_the_path": ["Pb 0.60 0.00 0.00", "C -1.22 3.55 0.00", "C 0.01 2.92 0.00", "C 2.47 -2.81 0.00", "C 3.69 -3.54 0.00", "C 2.47 -1.42 0.00", "C 2.47 1.42 0.00", "C 3.68 0.72 0.00", "C 1.23 3.54 0.00", "C 2.47 2.81 0.00", "C 1.23 4.97 0.00", "C 3.68 -0.72 0.00", "C 4.91 -1.42 0.00", "C 4.91 1.42 0.00", "C 3.69 3.54 0.00", "C -3.68 0.72 0.00", "C -2.46 -2.83 0.00", "C -1.22 -3.55 0.00", "C -3.68 -0.72 0.00", "C -2.53 -1.47 0.00", "C -2.53 1.47 0.00", "C -2.46 2.83 0.00", "C 1.23 -4.97 0.00", "C 0.01 -2.92 0.00", "C 1.23 -3.54 0.00"]}, "run_times": ["relaxation with r²SCAN+rVV10 in our DFT code (2 atoms): 4 s on 8 vCPUs (AMD EPYC).", "starting structures, relaxed by the learned potential PET-MAD-S 1.6 (66 atoms): 50 s on 4 vCPUs (AMD EPYC).", "r²SCAN+rVV10 relaxations in our DFT code, with searches for lower electronic states, 21 runs (66 to 67 atoms): 80 to 650 s each on 16 vCPUs (AMD EPYC, Intel Xeon).", "a search for resting places and paths, by the learned potential PET-MAD-S 1.6 (67 atoms): 159 s on 8 vCPUs (AMD EPYC).", "r²SCAN+rVV10 climbing elastic band in our DFT code, with a search for lower electronic states at its top, 2 runs (67 atoms): 442 to 667 s each on 16 vCPUs (AMD EPYC, Intel Xeon).", "single points in our DFT code, with searches for lower electronic states, by r²SCAN+rVV10, rev-vdW-DF2, RPBE, 4 runs (1 to 67 atoms): 116 to 623 s each on 16 vCPUs (AMD EPYC, Intel Xeon).", "HSE06+rVV10 single point in our DFT code, started from r²SCAN+rVV10's, with searches for lower electronic states, 2 runs (67 atoms): 26 s each on one H100.", "single points in our DFT code, with searches for lower electronic states, by r²SCAN+rVV10 (66 atoms): 93 s on 16 vCPUs (Intel Xeon).", "HSE06+rVV10 single point in our DFT code, started from r²SCAN+rVV10's, with searches for lower electronic states, 2 runs (1 to 66 atoms): 26 to 27 s each on one H200.", "r²SCAN+rVV10 relaxation of the solid metal in our DFT code (1 atoms): 6 s on 8 vCPUs (AMD EPYC)."]}